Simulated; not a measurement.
{"formula": "TaPd5Al", "space_group": "P4/mmm", "property": "electric field gradients and quadrupole couplings", "method": {"name": "r²SCAN", "program": "our DFT code", "known_error": "In our tests on 74 crystals, 83 quadrupole couplings of various elements lay typically 10% from the measured ones, and within 25% four times in five, though small ones can be far off."}, "notes": ["The gradients are for atoms at rest. Vzz is the tensor's principal value of largest size. A coupling is the size of eQVzz/h, for the isotope's tabulated quadrupole moment Q (Stone, IAEA, INDC(NDS)-0833, 2021). A site's number counts its element's sites in the structure's order.", "Spin–orbit coupling is left out, which can move the gradients at and beside Ta. In our tests it moved some heavy elements' by next to nothing, and Bi's in Bi₂Se₃ by over half."], "caution": "Some of these results are doubtful; see the notes after them.", "structure": {"cell": {"a": 3.981, "c": 6.855}, "sites": [["Ta", "1a", 0, 0, 0], ["Pd", "1c", 0.5, 0.5, 0], ["Pd", "4i", 0, 0.5, 0.2785], ["Al", "1d", 0.5, 0.5, 0.5]], "relaxed_in": "r²SCAN", "starting_structure": "a calculated one from the Alexandria database"}, "values": {"sites": {"Ta": {"Vzz_1e21_V_per_m2": 3.21, "asymmetry": 0.0, "isotope": "181Ta", "quadrupole_coupling_size_MHz": 246, "highest_NQR_line_MHz": 52.7}, "Pd1": {"Vzz_1e21_V_per_m2": -6.44, "asymmetry": 0.0, "isotope": "105Pd", "quadrupole_coupling_size_MHz": 103, "highest_NQR_line_MHz": 30.8}, "Pd2": {"Vzz_1e21_V_per_m2": -6.8, "asymmetry": 0.22, "isotope": "105Pd", "quadrupole_coupling_size_MHz": 109, "highest_NQR_line_MHz": 32.2}, "Al": {"Vzz_1e21_V_per_m2": -0.22, "asymmetry": 0.0, "Vzz_axis": "along c", "isotope": "27Al", "quadrupole_coupling_size_MHz": 0.767, "highest_NQR_line_MHz": 0.23}}}, "ground_state": {"method": "r²SCAN", "program": "our DFT code", "energy_above_hull_meV_per_atom": 52, "magnetic_order": "none"}, "notes_on_the_results": {"notes": ["At Al, a coarser mesh of k-points changes the gradient by 6%.", "By Löwdin's projections, Al's p orbital along the axis of Vzz holds 0.81 electrons, and the two across it 0.78 each on average. These counts move charge from anions to cations, so they compare only between sites with like neighbours, and to about 0.03 electron. In our tests an imbalance of under 0.2 electron followed the gradient poorly.", "The gradient at Pd1 and Pd2 is what is left of large parts that cancel. In our repeats of gradients over 0.3 × 10²¹ V/m² that passed our other checks, our DFT code's and VASP's sizes differed by over a quarter at 3 of 36 sites of Pd and 12 of 55 of Pt.", "At Ta, Pd1 and Pd2, a coarser mesh of k-points may change the gradient by up to a quarter, or by 0.04 × 10²¹ V/m² where it is small."]}, "run_times": {"this_property": ["Our DFT code, r²SCAN single point with electric field gradients (7 atoms, 3,600 k-points): 11 s on 16 vCPUs (AMD EPYC).", "Our DFT code, r²SCAN single point with electric field gradients (7 atoms, 1,690 k-points): 24 s on 4 vCPUs (AMD EPYC).", "Our DFT code, r²SCAN single point (7 atoms, 810 k-points): 21 s on 4 vCPUs (AMD EPYC).", "Together these used 5.9 vCPU-minutes."]}}